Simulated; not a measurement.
{"series": "The Σ59 (553)[1-10] symmetric tilt boundary in bcc crystals", "what_changes": "the crystal", "about": "These values are gathered from the members' own records, and the series may have further members that aren't given here. A pair of members is compared in the methods that have both. The methods disagree on it if two put it in opposite orders, each by more than any stated margin, and it's otherwise too close to tell if one is within that margin. Signs are counted likewise. A percentage is null where the mean size is within the margin. Agreement between methods doesn't show that they're right.", "quantities": [{"quantity": "the boundary's energy, in J/m²", "methods_and_checks": ["DFT at 0 K in the DFT code, on the lowest form that a search with potentials found, but for any that was set aside. r²SCAN relaxed it, and PBEsol and RPBE are single points, scaled to their own bulk volumes. The parted faces keep the boundary's repeat, with no larger reconstruction, and may keep part of the boundary. This sort missed its lab check, of clean boundaries in metals. The median of three of our higher-energy boundaries stood for a polycrystal. The energies were measured hot, and ours are at 0 K. Works of separation are unchecked."], "members": [{"member": "Mo", "r²SCAN": 2.148, "PBEsol": 2.082, "RPBE": 1.915}, {"member": "W", "r²SCAN": 2.872, "PBEsol": 2.73, "RPBE": 2.549}], "agreement": {"margin": 0.02, "all methods": {"on_each_member's_sign": {"agree": 2, "disagree": 0}, "on_each_pair's_order": {"agree": 1, "disagree": 0}}, "PBEsol against r²SCAN": {"on_each_member's_sign": {"agree": 2, "disagree": 0}, "on_each_pair's_order": {"agree": 1, "disagree": 0}, "mean_difference": -0.104, "mean_absolute_difference_as_percent_of_the_mean_size": 4.1, "mean_absolute_difference_in_changes_between_members_as_percent_of_their_mean_size": 10.5}, "RPBE against r²SCAN": {"on_each_member's_sign": {"agree": 2, "disagree": 0}, "on_each_pair's_order": {"agree": 1, "disagree": 0}, "mean_difference": -0.278, "mean_absolute_difference_as_percent_of_the_mean_size": 11.1, "mean_absolute_difference_in_changes_between_members_as_percent_of_their_mean_size": 12.4}}}, {"quantity": "the work of separation, in J/m²", "methods_and_checks": ["DFT at 0 K in the DFT code, on the lowest form that a search with potentials found, but for any that was set aside. r²SCAN relaxed it, and PBEsol and RPBE are single points, scaled to their own bulk volumes. The parted faces keep the boundary's repeat, with no larger reconstruction, and may keep part of the boundary. This sort missed its lab check, of clean boundaries in metals. The median of three of our higher-energy boundaries stood for a polycrystal. The energies were measured hot, and ours are at 0 K. Works of separation are unchecked."], "members": [{"member": "Mo", "r²SCAN": 4.41, "PBEsol": 4.72, "RPBE": 3.8}, {"member": "W", "r²SCAN": 4.95, "PBEsol": 5.18, "RPBE": 4.3}], "agreement": {"margin": 0.04, "all methods": {"on_each_member's_sign": {"agree": 2, "disagree": 0}, "on_each_pair's_order": {"agree": 1, "disagree": 0}}, "PBEsol against r²SCAN": {"on_each_member's_sign": {"agree": 2, "disagree": 0}, "on_each_pair's_order": {"agree": 1, "disagree": 0}, "mean_difference": 0.27, "mean_absolute_difference_as_percent_of_the_mean_size": 5.8, "mean_absolute_difference_in_changes_between_members_as_percent_of_their_mean_size": 14.8}, "RPBE against r²SCAN": {"on_each_member's_sign": {"agree": 2, "disagree": 0}, "on_each_pair's_order": {"agree": 1, "disagree": 0}, "mean_difference": -0.63, "mean_absolute_difference_as_percent_of_the_mean_size": 13.5, "mean_absolute_difference_in_changes_between_members_as_percent_of_their_mean_size": 7.4}}}, {"quantity": "the excess volume, in Å³/Å²", "methods_and_checks": ["DFT at 0 K in the DFT code, on the lowest form that a search with potentials found, but for any that was set aside. r²SCAN relaxed it, and PBEsol and RPBE are single points, scaled to their own bulk volumes. The parted faces keep the boundary's repeat, with no larger reconstruction, and may keep part of the boundary. This sort missed its lab check, of clean boundaries in metals. The median of three of our higher-energy boundaries stood for a polycrystal. The energies were measured hot, and ours are at 0 K. Works of separation are unchecked."], "members": [{"member": "Mo", "r²SCAN": 0.25}, {"member": "W", "r²SCAN": 0.3}]}]}